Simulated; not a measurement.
{"formula": "La2Ti2O7", "space_group": "Fd-3m", "property": "dielectric response", "method": {"name": "r²SCAN perturbation theory, at 0 K", "program": "dft", "known_error": "In our tests against measurements, in r²SCAN, electronic permittivities over 5, in transition metals' compounds, were typically 16% too high (12 crystals)."}, "notes": ["The indices and the reflectance, at normal incidence, hold well below the gap and above the vibrations, and the polarisability is by Clausius and Mossotti's relation.", "Tensors have x along a and y in the plane of a and b, and a Born tensor is that of the atom at its site's listed position, with a row for each direction of the field. An element's sites are numbered in the structure's order.", "The listed frequencies are harmonic, at Γ and transverse, with each degenerate set given once, and a negative one is imaginary. Stability away from Γ wasn't calculated.", "The remaining notes are on the crystal's structure and ground state.", "In a wide-gap oxide of Ti, V, Nb, Ta, Mo or W, the gap in r²SCAN is typically 0 to 15% below the measured edge of absorption, by our tests."], "caution": "The crystal's structure or ground state is in some doubt; see the notes after the results.", "structure": {"origin_choice": 2, "cell": {"a": 10.428}, "sites": [["La", "16c", 0, 0, 0], ["Ti", "16d", 0.5, 0.5, 0.5], ["O", "8a", 0.125, 0.125, 0.125], ["O", "48f", 0.428, 0.125, 0.125]], "relaxed_in": "r²SCAN", "starting_structure": "a calculated one from the Open Quantum Materials Database"}, "values": {"static_permittivity": null, "electronic_permittivity": 5.59, "ionic_permittivity": null, "refractive_index": 2.36, "principal_refractive_indices": [2.364, 2.364, 2.364], "birefringence": 0.0, "reflectance_below_the_gap": 0.164, "electronic_polarisability_Å3_per_formula_unit": 20.5, "static_permittivity_tensor": null, "electronic_permittivity_tensor": [[5.59, 0, 0], [0, 5.59, 0], [0, 0, 5.59]], "born_charges_e": [{"site": "La", "mean": 4.16, "tensor": [[4.16, 0.21, 0.21], [0.21, 4.16, 0.21], [0.21, 0.21, 4.16]]}, {"site": "Ti", "mean": 6.52, "tensor": [[6.52, 0.03, 0.03], [0.03, 6.52, 0.03], [0.03, 0.03, 6.52]]}, {"site": "O1", "mean": -2.87}, {"site": "O2", "mean": -3.08, "tensor": [[-2.46, 0, 0], [0, -3.39, -1.51], [0, -1.51, -3.39]]}], "infrared_active_frequencies_cm-1": [-100, 127, 145, 261, 332, 408, 493], "permittivity_that_each_adds": null, "other_optical_frequencies_cm-1": [-98, 35, 91, 201, 266, 270, 275, 301, 305, 326, 422, 430, 434, 468, 495, 495, 556, 716], "highest_polar_longitudinal_frequency_cm-1": 669}, "ground_state": {"method": "r²SCAN", "program": "dft", "energy_above_hull_meV_per_atom": 62, "magnetic_order": "none"}, "notes_on_the_results": {"notes": ["The static permittivity is too unsure to count as a result. A vibration at Γ is imaginary, at 100i cm⁻¹, so in r²SCAN the crystal would distort, unless zero-point motion or heat holds it. The ions' response holds only at a minimum. Moving the atoms along the vibration at 100i cm⁻¹ would lower the space group to I4_1md, R3m or Ima2, or further, depending on how its components are combined. From the electrons and the real vibrations alone, the static permittivity would be 51.4. That leaves out a polar vibration that came out imaginary or at zero, so a real crystal's value may be far higher for a field along that vibration's dipole.", "The lowest optical vibration's kinetic energy is 76% Ti and 19% O, and the highest one's 100% O.", "By site, the lowest vibration's kinetic energy is 76% Ti and 19% O2.", "The structure's symmetry forbids piezoelectricity.", "The remaining notes are on the crystal's structure and ground state.", "The crystal lies 62 meV per atom above another structure of this formula, a measured one (COD 1001022) in space group P2_1."]}, "run_times": {"this_property": ["r²SCAN DFPT Γ-point phonons, permittivity and Born charges with their ground state (22 atoms, 3×3×3 k-mesh, further k-points of its own for the field's response): 36 s on 16 vCPUs (Intel Xeon)."]}}